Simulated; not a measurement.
{"formula": "Ge2TeSe", "space_group": "Pm", "property": "point defect", "of": {"defect": "Te on Se's site"}, "method": {"name": "HSE06 supercell at one k-point, with the atoms held where r²SCAN+rVV10 left them after a search in PBEsol, and corrected for its size", "program": "VASP 6.6.1, with our DFT code for the band gap and the permittivities, and pydefect 0.10.1 for the correction", "known_error": "This sort of defect wasn't checked systematically, but donors' levels deeper than 0.1 eV were 0.3 eV from measured ones on average, and anion vacancies' 0.5 eV; those tests had no host whose gap r²SCAN closes."}, "notes": ["An electron that might trap itself beside it wasn't sought. Only the nearest neighbours are listed, so longer bonds may be left out."], "caution": "Some of these results are doubtful; see the notes after them.", "values": {"host_band_gap_eV": 0.2, "stable_charges": [0], "transition_levels": []}, "structure": {"cell": {"a": 4.276, "b": 4.045, "c": 5.91, "beta": 94.32}, "sites": [["Ge", "1a", 0, 0, 0], ["Ge", "1b", 0.4645, 0.5, 0.4688], ["Te", "1a", 0.9223, 0, 0.5162], ["Se", "1b", 0.3965, 0.5, 0.03]], "relaxed_in": "r²SCAN+rVV10", "starting_structure": "an ordered model of a disordered alloy, made by putting other elements into a structure from the Materials Project or the Crystallography Open Database and relaxing it with the learned potential PET-OMat"}, "ground_state": {"method": "r²SCAN+rVV10", "program": "our DFT code", "energy_above_hull_meV_per_atom": 58, "magnetic_order": "none"}, "notes_on_the_results": {"notes": ["Charges from +2 to −2 were calculated, in a supercell of 48 atoms whose images lie 11.1 Å apart. There, at one mean-value k-point, away from Γ, VASP relaxed 13 defect structures with PBEsol, and then, with r²SCAN+rVV10, the best at each charge that the defect held. A relaxation stops, often at its first step in the second functional, once it is predicted to gain under 4 meV more in the first or 8 meV in the second, and that gain is counted. One that runs out of steps may have up to 50 meV left. The size correction (after Kumagai and Oba) uses a static permittivity of 37 to 99 by axis, from our DFT code's perturbation theory with r²SCAN. That functional gives this crystal next to no gap, so the permittivity is a rough one, from a coarse k-mesh that avoids the points of high symmetry.", "VASP then ran HSE06 on one of the defect's structures and on the perfect cell, with the atoms held. Those are the states that were stable in r²SCAN or might become so, and the hybrid hasn't tested any other charge. The valence-band top is the perfect cell's highest level, moved by r²SCAN's step from its k-point to the true top, and the gap of 0.2 eV is HSE06's by our DFT code. Spin–orbit coupling is left out, and may narrow that gap by up to a few tenths of an eV.", "The defect is neutral at every Fermi level, with no level found in the gap. No positive state was found to be stable in the gap. No negative state was found to be stable in the gap.", "Counting from the valence-band top, the study from r²SCAN+rVV10's energies, in the same gap, has no level in the gap.", "At a charge of 0, it has 6 Ge at 2.77 to 3.31 Å, where Se had 6 Ge at 2.59 to 3.35 Å.", "In r²SCAN+rVV10 the crystal's bands meet or nearly do, so its step to the valence-band top is rough.", "The remaining notes are on the crystal's structure and ground state.", "The ground state's bands, in r²SCAN+rVV10, touch or overlap only slightly, and that functional can close a real gap."]}, "run_times": {"this_property": ["Our DFT code, r²SCAN single point, 2 runs (4 atoms): 5 s (90 k-points) and 8 s (350 k-points) on 4 vCPUs (AMD EPYC).", "Our DFT code, r²SCAN single point with band energies, 6 runs (4 atoms): from 6 s (216 k-points, bands at 20 k-points) to 15 s (216 k-points, bands at 339 k-points) on 4 vCPUs (AMD EPYC), summing to 53 s.", "Our DFT code, r²SCAN single point with band energies (4 atoms, 216 k-points, bands at 2,024 k-points): 24 s on 16 vCPUs (AMD EPYC).", "Our DFT code, HSE06 single point with band energies, 4 runs (4 atoms, 168 k-points): from 54 s (bands at 3 k-points) to 3.1 min (bands at 9 k-points) on 16 vCPUs, summing to 6.4 min.", "Our DFT code, r²SCAN DFPT permittivity and Born charges with their ground state (4 atoms, 72 k-points): 79 s on 4 vCPUs (AMD EPYC).", "Our DFT code, r²SCAN DFPT Γ-point phonons with their ground state (4 atoms, 72 k-points): 3.1 min on 4 vCPUs (AMD EPYC).", "pydefect, finite-size charge corrections, 12 runs: 2 to 3 s each on 4 vCPUs, summing to 33 s.", "Its runs, timed or not, include those on the perfect crystal, and the semilocal search for the defect's structures."]}}